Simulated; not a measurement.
{"formula": "Sr3Al2N4", "space_group": "C2/c", "property": "electronic permittivity and Born charges", "method": {"name": "HSE06 perturbation theory, with the ions held, on the structure from r²SCAN", "program": "dft", "known_error": "In our tests of HSE06 on 19 crystals without moments, the electronic permittivity was typically 2% from the measured one, and at worst 35% too low."}, "notes": ["The indices and the reflectance, at normal incidence, hold well below the gap and above the vibrations, and the polarisability is by Clausius and Mossotti's relation. A single permittivity is a mean over directions, and the single index and the reflectance follow from the mean electronic permittivity. The principal indices are listed lowest first, and the birefringence is their spread.", "Tensors have x along a and y in the plane of a and b, and a Born tensor is that of the atom at its site's listed position, with a row for each direction of the field. An element's sites are numbered in the structure's order.", "The structure's stability wasn't tested in HSE06.", "The remaining notes are on the crystal's structure and ground state.", "The gap in r²SCAN is typically 20 to 30% too narrow, by our tests."], "structure": {"cell": {"a": 11.154, "b": 8.613, "c": 5.718, "beta": 93.56}, "sites": [["Sr", "4e", 0, 0.1022, 0.25], ["Sr", "8f", 0.1207, 0.3614, 0.5597], ["Al", "8f", 0.2082, 0.1183, 0.9239], ["N", "8f", 0.1281, 0.3102, 0.0178], ["N", "8f", 0.1726, 0.0631, 0.6033]], "relaxed_in": "r²SCAN", "starting_structure": "a calculated one from the Alexandria database"}, "values": {"electronic_permittivity": 4.93, "refractive_index": 2.22, "principal_refractive_indices": [2.194, 2.232, 2.236], "birefringence": 0.042, "reflectance_below_the_gap": 0.144, "electronic_polarisability_Å3_per_formula_unit": 18.6, "electronic_permittivity_tensor": [[4.99, 0, -0.05], [0, 4.98, 0], [-0.05, 0, 4.83]], "born_charges_e": [{"site": "Sr1", "mean": 2.42, "tensor": [[2.99, 0, -0.14], [0, 2.03, 0], [-0.01, 0, 2.24]]}, {"site": "Sr2", "mean": 2.44, "tensor": [[2.39, 0.24, -0.08], [0.19, 2.55, -0.12], [-0.02, -0.09, 2.39]]}, {"site": "Al", "mean": 2.25, "tensor": [[1.9, 0.15, 0.04], [0.22, 2.59, 0.15], [-0.1, 0.11, 2.27]]}, {"site": "N1", "mean": -2.93, "tensor": [[-3.19, -0.01, 0.16], [-0.05, -3.07, -0.07], [0.09, -0.15, -2.54]]}, {"site": "N2", "mean": -2.98, "tensor": [[-2.6, -0.05, -0.06], [0, -3.08, -0.39], [0.04, -0.39, -3.24]]}]}, "ground_state": {"method": "r²SCAN", "program": "dft", "energy_above_hull_meV_per_atom": 49, "magnetic_order": "none"}, "notes_on_the_results": {"notes": ["The remaining notes are on the crystal's structure and ground state.", "The crystal lies 49 meV per atom above another structure of this formula, one from the Materials Project in space group Pnna."]}, "run_times": {"this_property": ["HSE06 single point (18 atoms, 16 k-points): 20 s on 16 vCPUs (Intel Xeon).", "HSE06 DFPT permittivity and Born charges with their ground state (18 atoms, 16 k-points, further k-points of its own for the field's response): 3.5 min on 16 vCPUs (Intel Xeon).", "Together these used 61 vCPU-minutes."]}}